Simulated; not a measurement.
{"formula": "Ti4IrAl", "space_group": "C2/m", "property": "optical response and colour of a metal", "method": {"name": "r²SCAN", "program": "dft", "known_error": "In our tests on 21 metals, its reflectance near 633 nm missed the measured one by 4 percentage points in the median, but by 19 to 28 in copper, TiN and AuAl₂, and in an earlier test by 38 in VN."}, "notes": ["The spectrum is that of independent particles, without local fields or spin–orbit coupling. The free electrons' damping isn't calculated, but taken as 0.1 eV. The transitions between bands are smeared by 0.1 eV, and their lifetimes, which would smooth peaks and dips, are left out.", "A reflectance is a flat surface's at normal incidence, and the colour is that of its mirror reflection in daylight. They and ε are means over polarisations. The film is free-standing and has that mean ε, and the sunlight is AM1.5G. The sphere is far smaller than the wavelength, and a value for a range is a mean over photon energy.", "The lowest plasmon is taken as the first energy at which ε₁ rises through zero with an ε₂ under 2, or under 5 if that zero is sharp. The strongest peak of energy loss can lie far higher. Over 8 eV ε₁ often grazes zero, so the plasmon can be many eV wide, and another zero could have counted. Its energy hasn't been tested against measurement."], "structure": {"cell": {"a": 10.36, "b": 3.101, "c": 6.211, "beta": 107.32}, "sites": [["Ti", "4i", 0.3341, 0, 0.6738], ["Ti", "4i", 0.3386, 0, 0.1608], ["Ir", "2a", 0, 0, 0], ["Al", "2c", 0, 0, 0.5]], "relaxed_in": "r²SCAN", "starting_structure": "a calculated one from the Alexandria database"}, "values": {"unscreened_plasma_energy_of_free_electrons_eV": 3.17, "least_unscreened_plasma_energy_over_polarisations_eV": 2.19, "polarisation_of_plasmon_and_onset": "in the direction in which the crystal conducts best", "lowest_plasmon_eV": 16.0, "interband_onset_eV": null, "reflectance_percent": {"450 nm": 51, "550 nm": 59, "633 nm": 59, "650 nm": 58}, "permittivity_at_633_nm": {"ε1": 2.4, "ε2": 29}, "interband_ε2": {"0.5 eV": 34, "0.75 eV": 37, "1 eV": 39, "1.25 eV": 40, "1.5 eV": 37, "2 eV": 29, "3 eV": 17, "5 eV": 9.6}, "colour_CIELAB": {"L*": 81, "a*": -2, "b*": 6, "C*": 7}, "sunlight_absorbed_by_an_opaque_piece_percent": 42, "daylight_through_a_10_nm_film_percent": 17, "width_of_hyperbolic_range_eV": 0.0, "absorption_of_a_small_sphere_in_water_um2_per_um3": {"400 to 700 nm": 12, "700 to 1350 nm": 3.4}, "mean_interband_ε2_from_800_to_2500_nm": 38}, "ground_state": {"method": "r²SCAN", "program": "dft", "energy_above_hull_meV_per_atom": 59, "magnetic_order": "none"}, "notes_on_the_results": {"notes": ["The free electrons' plasma energy is 3.17 eV (4.1 along b, 2.9 along c and 2.2 perpendicular to the bc plane). The plasmon is given for light polarised in the direction in which the crystal conducts best. That polarisation's ε₁ first rises through zero at 0.66 eV, but with an ε₂ of 44 that is too damped to count as a plasmon. The lowest zero that is sharp, or has little loss, is the plasmon at 16.00 eV.", "Up to 8 eV, the mean ε₂ of the transitions between bands has a local peak of 40 at 1.2 eV. For light polarised in the direction in which the crystal conducts best, the ε₂ of the transitions between bands is already over 1 at 0.3 eV, the lowest energy that is looked at, so no onset is given. A clear window, in which it stays under 1 just above the plasmon, is looked for only where the plasmon lies under 5 eV.", "At 633 nm, by axis, ε is −4.1 + 31i at 7° from c, 4.9 + 30i along b and 6.3 + 27i nearly perpendicular to the bc plane. Depending on the polarisation, the reflectance runs from 56 to 63%, a contrast of 7 points.", "The absorption of a small sphere of it in water has no strong, clear peak between 0.5 and 5 eV, but rises to 54 μm² per μm³ by 5 eV. The sphere's plasmon needs ε₁ near −3.5 and a small ε₂.", "From 1.67 eV to 3.26 eV, ε₁ is negative for one polarisation and positive for another, and that is the widest of several such stretches. But to count as hyperbolic it has to be larger in size than ε₂ in both, and no such range is 0.05 eV wide. Within that stretch it comes nearest at 2.08 eV, where ε is −5.4 + 28i at 7° from c and 5.2 + 27i nearly perpendicular to the bc plane."]}, "run_times": {"this_property": ["r²SCAN single point with independent-particle optics (6 atoms, 800 k-points, 400-point k-mesh for the optics, 90 bands, k·p interpolation between the k-points): 80 s on 4 vCPUs (AMD EPYC)."]}}